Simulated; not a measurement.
{"formula": "Sr2ZnGe2O7", "space_group": "P-42_1m", "property": "piezoelectric response", "method": {"name": "r²SCAN, from the Berry phases and stresses of strained cells, the Born charges and the vibrations at Γ, at 0 K", "program": "dft", "known_error": "In our tests of r²SCAN on three crystals like wurtzite, d₃₃ was 2 to 20% from the measured one, and a soft crystal's coefficients, or those whose electrons' and atoms' parts largely cancel, can be much further off."}, "notes": ["The coefficients are the independent ones of one domain, in Voigt's notation, with x along a and y in the plane of a and b. e is for a held strain, and d for a free crystal.", "The remaining notes are on the crystal's structure and ground state.", "The gap in r²SCAN is typically 20 to 30% too narrow, by our tests."], "structure": {"cell": {"a": 8.153, "c": 5.33}, "sites": [["Sr", "4e", 0.1651, 0.6651, 0.4932], ["Zn", "2a", 0, 0, 0], ["Ge", "4e", 0.3569, 0.8569, 0.0474], ["O", "2c", 0, 0.5, 0.8198], ["O", "4e", 0.3616, 0.8616, 0.7245], ["O", "8f", 0.082, 0.1787, 0.7932]], "relaxed_in": "r²SCAN", "starting_structure": "a measured one from the Crystallography Open Database"}, "values": {"largest_longitudinal_e_C_per_m2": 0.08, "largest_longitudinal_d_pC_per_N": 1.3, "largest_shear_d_pC_per_N": 3.8, "size_of_hydrostatic_d_pC_per_N": 0.0, "largest_longitudinal_g_mV_m_per_N": 16.1, "largest_thickness_coupling_k2_percent": 0.1, "largest_shear_thickness_coupling_k2_percent": 0.5, "largest_clamped_film_e31f_C_per_m2": 0.15, "largest_harvesting_figure_GPa": 0.3, "e_C_per_m2": {"e14": 0.13, "e36": -0.04}, "d_pC_per_N": {"d14": 3.8, "d36": -0.9}, "elastic_constants_GPa": {"C11": 140, "C12": 71.4, "C13": 54.2, "C33": 142, "C44": 32.9, "C66": 48.4}}, "ground_state": {"method": "r²SCAN", "program": "dft", "energy_above_hull_meV_per_atom": 0, "magnetic_order": "none"}, "notes_on_the_results": {"notes": ["The longitudinal e is largest in size along (x, y, z) = (0.58, 0.58, 0.58), at +0.08 C/m². Of that, +0.07 comes from the electrons with the atoms held, and +0.01 from the atoms' shifts.", "A plate's most nearly longitudinal thickness vibration has a coupling k² of up to 0.1%, with the plate's normal along (x, y, z) = (0.54, 0.54, 0.64). Along it, the static permittivity with the cell held is 9.0, and the stiffness against stretching is 135 GPa. A shear thickness vibration's k² is up to 0.5%, with the normal along the lattice's [110].", "In a film that its substrate holds in the plane, the transverse coefficient e₃₁,f, which is the charge on its faces for a stretch in the plane, is up to 0.15 C/m² in size, with the film's normal along (x, y, z) = (0.58, 0.58, 0.57). The harvesting figure e₃₁,f²/ε is up to 0.3 GPa, with the normal along (x, y, z) = (0.57, 0.57, 0.60), where the film's relative permittivity is 9.1.", "In size, the largest longitudinal d is 1.3 pC/N, along (x, y, z) = (0.58, 0.58, 0.58). The largest voltage coefficient g of a plate with electrodes on its faces, which is d over the free crystal's permittivity, both along its normal, is 16.1 mV m/N, along (x, y, z) = (0.56, 0.56, 0.62). The largest shear coefficient of any cut is 3.8 pC/N in size, with the field along a, and the shear in the plane normal to the field. The crystal isn't polar, so an equal pressure on all sides gives no polarisation."]}, "run_times": {"this_property": ["r²SCAN DFPT Γ-point phonons, permittivity and Born charges with their ground state (24 atoms, 24 k-points, 96-point k-mesh for the field's response in a reduced basis): 4.9 min on 16 vCPUs (AMD EPYC).", "r²SCAN single point with Berry-phase polarisation, 5 runs (24 atoms, 45 k-points): 54 s to 1.9 min each on 4 vCPUs, summing to 7.6 min.", "Together these used 1.8 vCPU-hours."]}}